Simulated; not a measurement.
{"formula": "NpPu2Cl8", "space_group": "C2/m", "property": "a calculation that gave no result", "of": {"calculation": "an absorption spectrum", "settings": {"gap": "HSE06", "wavelength": 589, "thickness": 500}}, "method": {"name": "an absorption spectrum, for the crystal as relaxed in r²SCAN+rVV10", "program": "dft"}, "notes": ["The remaining notes are on the crystal's structure and ground state.", "A partly filled 5f shell has several states in r²SCAN, and a calculation can end in one that is up to 0.1 eV per atom above the lowest, with another gap and another ranking of the magnetic orders.", "r²SCAN+rVV10 can choose the wrong magnetic order, or give one to a crystal that really has none."], "caution": "The crystal's structure or ground state is in some doubt; see the notes after the results.", "structure": {"cell": {"a": 19.769, "b": 4.292, "c": 6.638, "beta": 82.75}, "sites": [["Np", "2a", 0, 0, 0], ["Pu", "4i", 0.3336, 0, 0.6529], ["Cl", "4i", 0.0984, 0, 0.5785], ["Cl", "4i", 0.1388, 0, 0.052], ["Cl", "4i", 0.2671, 0, 0.2957], ["Cl", "4i", 0.4789, 0, 0.7535]], "relaxed_in": "r²SCAN+rVV10", "starting_structure": "a calculated one from the Alexandria database"}, "ground_state": {"method": "r²SCAN+rVV10", "program": "dft", "energy_above_hull_meV_per_atom": 196, "magnetic_order": "antiferromagnetic", "kind_of_order_is_decided_in_this_method": false}, "notes_on_the_results": {"notes": ["The electrons settled in another state when the spectrum was calculated.", "The remaining notes are on the crystal's structure and ground state.", "The crystal's relaxation moved far from the starting structure.", "The crystal's strongest bonds, judged by their lengths, formed layers before its relaxation, and now form a three-dimensional network.", "The ground state's moments on plutonium are the spins alone, without the orbital moments that spin–orbit coupling brings. The real moments on plutonium, and their order, may be quite different, or they may vanish.", "The magnetic order is undecided, since a last start reached a state below the one that is given, and no other orders were tried there.", "Relaxed from the opposed order's symmetrised structure and larger moments, the crystal reaches a state with opposed spins that lies 801 meV per Pu below the state that is given.", "In its magnetic order, a distortion strains the crystal by up to 0.3% and shifts atoms by up to 0.03 Å, which is averaged out in the structure that is given.", "In r²SCAN+rVV10, a gap as narrow as this crystal's is often half the real one, or less."]}, "run_times": {"this_calculation": ["r²SCAN+rVV10 single point with independent-particle optics, with its SCF unconverged (22 atoms, 192 k-points, 174 empty bands, spin-polarised): 21 min on 16 vCPUs (Intel Xeon).", "r²SCAN+rVV10 single point with independent-particle optics (22 atoms, 192 k-points, 174 empty bands, k·p interpolation between the k-points, spin-polarised): 71 min on 32 vCPUs (Intel Xeon).", "Together these used 44 vCPU-hours."]}}